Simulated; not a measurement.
{"formula": "SrCuMnS3", "space_group": "P2_1/m", "property": "magnetic moments under pressure", "method": {"name": "r²SCAN, from cells of slightly less and more volume with the shape and atoms relaxed, at 0 K", "program": "dft", "known_error": "In our tests of r²SCAN on three strongly magnetic metals, the net moment's fall with pressure was within 12% of the measured one in two of them, but three times too small in YFe₂, and in 29 crystals whose d ln m/d ln V was 1 or more, another meta-GGA found no magnetic order in half, and typically differed by a factor of two in the rest."}, "notes": ["The remaining notes are on the crystal's structure and ground state.", "Without a U, r²SCAN can turn an insulating sulfide or selenide with moments into a metal, as r²SCAN did GaV₄S₈ in our tests, though most such metals had no gap in HSE06 either.", "r²SCAN can give a metal moments that are too large, or that the real one lacks, and can choose the wrong order."], "caution": "Some of these results are doubtful; see the notes after them.", "structure": {"cell": {"a": 7.751, "b": 3.832, "c": 8.38, "beta": 107.5}, "sites": [["Sr", "2e", 0.2048, 0.25, 0.2433], ["Cu", "2e", 0.0861, 0.25, 0.5918], ["Mn", "2e", 0.6736, 0.25, 0.1499], ["S", "2e", 0.1076, 0.25, 0.8675], ["S", "2e", 0.5485, 0.25, 0.8556], ["S", "2e", 0.7628, 0.25, 0.4532]], "relaxed_in": "r²SCAN", "starting_structure": "a calculated one from the Alexandria database"}, "values": {"log_moment_slope_with_log_volume": 0.44, "hydrostatic_bulk_modulus_GPa": 52.3}, "ground_state": {"method": "r²SCAN", "program": "dft", "energy_above_hull_meV_per_atom": 63, "magnetic_order": "antiferromagnetic"}, "notes_on_the_results": {"notes": ["With 2% less and more volume (steps of 0.02 in ln V), and the shape and atoms relaxed, in the same magnetic order, the pressure changes by +1.09 and −1.00 GPa, which is a bulk modulus of 52.3 GPa. Each 1% of volume changes a by 0.52%, b by 0.20% and c by 0.26%, and the angles too.", "The integral of the spin density's size, which is 0.74 μB per atom, changes by −0.88% when squeezed and by +0.89% when stretched, so d ln m/d ln V is 0.44.", "Its elastic constants didn't settle whether the structure is mechanically stable, and these results are for it with its symmetry kept."]}, "run_times": {"this_property": ["r²SCAN relaxation in a fixed cell, 9 runs (12 atoms, 378 k-points, spin-polarised): from 40 s (3 steps) to 2.6 min (5 steps) on 16 vCPUs, summing to 11 min."]}}